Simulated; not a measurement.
{"formula": "Ga2GeSe", "space_group": "I-42d", "property": "point defect", "of": {"defect": "Fe on Ga's site"}, "method": {"name": "HSE06 supercell at one k-point, with the atoms held where r²SCAN left them after a search in PBEsol, and corrected for its size", "program": "VASP 6.6.1, with our DFT code for the band gap and the permittivities, and pydefect 0.10.1 for the correction", "known_error": "Twelve levels of V to Ni in five semiconductors, none an oxide or halide, lay 0.2 eV too near the valence band on average and up to 0.75."}, "notes": ["Charges from +1 to −3 were calculated, in a supercell of 48 atoms whose images lie 10.7 Å apart. There, at one mean-value k-point, away from Γ, VASP relaxed 24 defect structures with PBEsol, and then, with r²SCAN, the best at each charge that the defect held. A relaxation stops, often at its first step in the second functional, once it is predicted to gain under 4 meV more in the first or 8 meV in the second, and that gain is counted. One that runs out of steps may have up to 50 meV left. The size correction (after Kumagai and Oba) uses a static permittivity of 15.5 to 16.4 by axis.", "Where Fe has a partly filled d or f shell, its levels are less sure, since its structures and spins are r²SCAN's, and a hybrid too can misplace such a shell.", "Only the nearest neighbours are listed, so longer bonds may be left out."], "caution": "Some of these results are doubtful; see the notes after them.", "values": {"host_band_gap_eV": 1.2, "stable_charges": null, "transition_levels": [{"charges": "+1/0", "above_valence_band_eV": null, "below_conduction_band_eV": null}, {"charges": "0/-1", "above_valence_band_eV": 0.61, "below_conduction_band_eV": 0.59}]}, "structure": {"cell": {"a": 5.728, "c": 11.579}, "sites": [["Ga", "8d", 0.2283, 0.25, 0.125], ["Ge", "4a", 0, 0, 0], ["Se", "4b", 0, 0, 0.5]], "relaxed_in": "r²SCAN", "starting_structure": "a calculated one from the Alexandria database"}, "ground_state": {"method": "r²SCAN", "program": "our DFT code", "energy_above_hull_meV_per_atom": 0, "magnetic_order": "none"}, "notes_on_the_results": {"notes": ["VASP then ran HSE06 on four of the defect's structures and on the perfect cell, with the atoms held. Those are the states that were stable in r²SCAN or might become so, and the hybrid hasn't tested any other charge. The valence-band top is the perfect cell's highest level, moved by r²SCAN's step from its k-point to the true top, and the gap of 1.2 eV is HSE06's by our DFT code.", "A carrier is widely spread in the hybrid. In so small a cell its exchange with itself and the size correction then make its level too deep, so that isn't settled.", "As the Fermi level rises through the gap, the defect's charge seems to go from +1 to 0, then −1. (+1/0) isn't settled, and came out 0.23 eV above the valence-band top and 0.97 eV below the conduction-band bottom. (0/−1) lies 0.61 eV above the valence-band top and 0.59 eV below the conduction-band bottom.", "Counting from the valence-band top, the study from r²SCAN's energies, in the same gap, has (0/−1) at 0.72 eV.", "At a charge of −1, with four unpaired electrons and 93% of the atoms' spin on one Fe, it has 2 Ge at 2.41 Å and 2 Se at 2.45 Å, where Ga had 2 Ge at 2.42 Å and 2 Se at 2.56 Å, and lies 0.3 Å off the site. At a charge of 0, with five unpaired electrons and 85% of the atoms' spin on one Fe, it has 2 Ge at 2.43 Å and 2 Se at 2.46 Å, where Ga had 2 Ge at 2.42 Å and 2 Se at 2.56 Å. At a charge of +1, with four unpaired electrons and 91% of the atoms' spin on one Fe, it has 2 Ge at 2.40 to 2.44 Å and 2 Se at 2.44 Å, where Ga had 2 Ge at 2.42 Å and 2 Se at 2.56 Å, and lies 0.3 Å off the site.", "At a charge of +1 a carrier has a wide orbital, which in so small a cell gains up to 0.11 eV too much by exchange with itself, so it may be bound that much less.", "The remaining notes are on the crystal's structure and ground state.", "At its size, the gap in r²SCAN is typically 20 to 40% too narrow, by our tests, and can be under half the real one."]}, "run_times": {"this_property": ["Our DFT code, r²SCAN single point (8 atoms, 75 k-points): 15 s on 4 vCPUs (Intel Xeon).", "Our DFT code, HSE06 single point with band energies (8 atoms, 75 k-points, bands at 1 k-point): 26 s on 16 vCPUs (AMD EPYC).", "Our DFT code, r²SCAN single point with band energies (8 atoms, 5×5×5 k-mesh, bands at 4 k-points): 10 s on 4 vCPUs (AMD EPYC).", "Our DFT code, r²SCAN DFPT Γ-point phonons, permittivity and Born charges with their ground state (8 atoms, 147 k-points, further k-points of its own for the field's response): 79 s on 16 vCPUs (AMD EPYC).", "pydefect, finite-size charge corrections, 27 runs: 2 to 4 s each on 4 vCPUs, summing to 73 s.", "Its runs, timed or not, include those on the perfect crystal, and the semilocal search for the defect's structures."]}}